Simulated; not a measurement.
{"formula": "Ca2Ni12Si7", "space_group": "P-6", "property": "electric field gradients and quadrupole couplings", "method": {"name": "r²SCAN", "program": "our DFT code", "known_error": "In our tests on 74 crystals, 83 quadrupole couplings of various elements lay typically 10% from the measured ones, and within 25% four times in five, though small ones can be far off."}, "notes": ["The gradients are for atoms at rest. Vzz is the tensor's principal value of largest size. A coupling is the size of eQVzz/h, for the isotope's tabulated quadrupole moment Q (Stone, IAEA, INDC(NDS)-0833, 2021). A site's number counts its element's sites in the structure's order.", "The gradient at Ni1, Ni2, Ni3 and Ni4 is less sure than the known error says. In our repeats of gradients over 0.3 × 10²¹ V/m² that passed our other checks, our DFT code's and VASP's sizes differed by over a quarter at 17 of 48 sites of Ni and 12 of 44 of Ir, against 4% of all others."], "caution": "Some of these results are doubtful; see the notes after them.", "structure": {"cell": {"a": 9.139, "c": 3.664}, "sites": [["Ca", "1a", 0, 0, 0], ["Ca", "1d", "1/3", "2/3", 0.5], ["Ni", "3j", 0.1125, 0.3865, 0], ["Ni", "3j", 0.3888, 0.2012, 0], ["Ni", "3k", 0.0384, 0.7557, 0.5], ["Ni", "3k", 0.5544, 0.1287, 0.5], ["Si", "1e", "2/3", "1/3", 0], ["Si", "3j", 0.0573, 0.6077, 0], ["Si", "3k", 0.2658, 0.0324, 0.5]], "relaxed_in": "r²SCAN", "starting_structure": "a calculated one from the Alexandria database"}, "values": {"sites": {"Ca1": {"Vzz_1e21_V_per_m2": 0.59, "asymmetry": 0.0, "Vzz_axis": "along c", "isotope": "43Ca", "quadrupole_coupling_size_MHz": 0.586, "highest_NQR_line_MHz": 0.126}, "Ca2": {"Vzz_1e21_V_per_m2": -1.11, "asymmetry": 0.0, "Vzz_axis": "along c", "isotope": "43Ca", "quadrupole_coupling_size_MHz": 1.09, "highest_NQR_line_MHz": 0.234}, "Ni1": {"Vzz_1e21_V_per_m2": -2.33, "asymmetry": 0.49, "isotope": "61Ni", "quadrupole_coupling_size_MHz": 9.13, "highest_NQR_line_MHz": 4.74}, "Ni2": {"Vzz_1e21_V_per_m2": -2.03, "asymmetry": 0.39, "isotope": "61Ni", "quadrupole_coupling_size_MHz": 7.97, "highest_NQR_line_MHz": 4.08}, "Ni3": {"Vzz_1e21_V_per_m2": -1.29, "asymmetry": 0.72, "isotope": "61Ni", "quadrupole_coupling_size_MHz": 5.04, "highest_NQR_line_MHz": 2.73}, "Ni4": {"Vzz_1e21_V_per_m2": -1.9, "asymmetry": 0.89, "isotope": "61Ni", "quadrupole_coupling_size_MHz": 7.44, "highest_NQR_line_MHz": 4.19}, "Si1": {"Vzz_1e21_V_per_m2": 0.88, "asymmetry": 0.0}, "Si2": {"Vzz_1e21_V_per_m2": -2.23, "asymmetry": 0.03}, "Si3": {"Vzz_1e21_V_per_m2": 1.56, "asymmetry": 0.49}}}, "ground_state": {"method": "r²SCAN", "program": "our DFT code", "energy_above_hull_meV_per_atom": 24, "magnetic_order": "none"}, "notes_on_the_results": {"notes": ["At Ni1, Ni2, Ni3, Ni4, Si1, Si2 and Si3, a coarser mesh of k-points may change the gradient by up to a quarter, or by 0.04 × 10²¹ V/m² where it is small.", "Where the asymmetry is near 1, Vzz's sign and axis say little."]}, "run_times": {"this_property": ["Our DFT code, r²SCAN single point with electric field gradients, 2 runs (21 atoms): 22 s (504 k-points) and 48 s (833 k-points) on 16 vCPUs."]}}